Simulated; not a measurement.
{"formula": "Zr4NiSi", "space_group": "I422", "property": "relaxed structure and formation energy", "method": {"name": "r²SCAN", "program": "dft", "known_error": "On alloys and other crystals with few anions or none in our tests, it missed measured formation enthalpies by 0.05 eV per atom and volumes by 1.5% on average. Its competing phases and elements may have used any of our builds. Put on one zero, their energies agreed within 0.13 meV per atom in nine of ten, but about one magnetic run in fifty ended in another state."}, "notes": ["A learned potential took the relaxation's first steps, and DFT finished it. No distortion of lower symmetry was looked for, except any that an order of spins or orbitals brings, so the crystal may be unstable against one.", "The hull is built from a list of measured and predicted phases of these elements, in the same method. Most of those were relaxed by a learned potential and then loosely by DFT, which in a few left the potential's cell as it was.", "In our tests the cohesive energies of 22 transition metals missed by 0.4 eV per atom on average, and a compound carries its elements' errors in proportion.", "The states at the Fermi level are averaged over about 0.1 eV.", "The formation energy is relative to ω-Zr (lower in r²SCAN than its usual form), ferromagnetic fcc Ni and diamond Si.", "Our list of phases has no other structure of this formula, so none was compared."], "values": {"formation_energy_eV_per_atom": -0.524, "energy_above_hull_meV_per_atom": 42, "cohesive_energy_eV_per_atom": 5.87, "band_gap_eV": 0.0, "states_at_fermi_level_per_eV_per_atom": 0.98, "unenhanced_sommerfeld_coefficient_mJ_per_K2_per_mol_of_atoms": 2.3, "density_g_per_cm3": 6.61, "volume_Å3_per_atom": 18.93, "magnetic_order": "none", "dimensions_of_bonding": 3, "is_polar": false, "nearest_neighbours_Å": {"Ni–Si": 2.69, "Zr–Ni": 2.79}, "neighbours": {"Zr": "2 Ni at 2.79 Å, 2 Si at 2.79 Å and 11 Zr at 2.95 to 3.45 Å", "Ni": "2 Si at 2.69 Å and 8 Zr at 2.79 Å", "Si": "2 Ni at 2.69 Å and 8 Zr at 2.79 Å"}, "lowest_mixture_of_other_formulas": [{"formula": "Zr2Ni", "space_group": "I4/mcm", "share_of_atoms": 0.5, "formation_energy_eV_per_atom": -0.305, "structure_is_from": "the Materials Project"}, {"formula": "Zr2Si", "space_group": "I4/mcm", "share_of_atoms": 0.5, "formation_energy_eV_per_atom": -0.827, "structure_is_from": "the Materials Project"}], "energy_above_that_mixture_meV_per_atom": 42}, "structure": {"cell": {"a": 6.502, "c": 5.371}, "sites": [["Zr", "8j", 0.1604, 0.6604, 0.25], ["Ni", "2a", 0, 0, 0], ["Si", "2b", 0, 0, 0.5]], "relaxed_in": "r²SCAN", "before_relaxation": {"source": "a calculated one from the Alexandria database", "space_group": "I422", "cell": {"a": 6.555, "c": 5.33}, "sites": [["Zr", "8j", 0.1597, 0.6597, 0.25], ["Ni", "2a", 0, 0, 0], ["Si", "2b", 0, 0, 0.5]]}}, "notes_on_the_results": {"notes": ["The relaxed crystal is itself among the listed phases, one from Alexandria.", "No lower state came from starting with parallel or opposed spins."]}, "run_times": {"relaxation_and_ground_state": ["The learned potential PET-OMat, first guess at the structure, which DFT may not use (6 atoms): 9 s on 4 vCPUs (Intel Xeon).", "r²SCAN single point, 17 runs: from 8 s (6 atoms, 288 k-points, light settings) to 35 s (12 atoms, 144 k-points, spin-polarised, light settings) on 4 vCPUs (AMD EPYC), summing to 5.6 min.", "r²SCAN relaxation (6 atoms, 7×7×7 k-mesh, 5 steps): 15 s on 4 vCPUs (AMD EPYC).", "r²SCAN single point with band energies (6 atoms, 360 k-points, bands at 197 k-points): 24 s on 4 vCPUs (AMD EPYC).", "Together these used 26 vCPU-minutes."]}}